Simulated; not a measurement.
{"formula": "AuAs2", "space_group": "Pnnm", "property": "orbital make-up of the electronic states", "method": {"name": "r²SCAN, with Löwdin's projections of the states", "program": "our DFT code", "known_error": "In our tests on 61 crystals, our DFT code and VASP agreed within 0.05 eV on a centre and 1 point on a share nine times in ten, but another choice of orbitals often changes a share by 10 to 60% of itself, and typically moves a centre by 0.1 eV, or by 0.3 for an early metal's d and 0.7 for a metal's p."}, "notes": ["Our DFT code projects the states on free atoms' orbitals, made orthogonal by Löwdin's method, and our own script averages over energy, so counts and shares are approximate.", "A shell's centre is the mean energy of the middle 80% of its filled states, over all its element's atoms, and its marks are the means around their 10% and 90% points. Its count includes its share of the bonds, so a formally empty shell has one too.", "Energies are from the Fermi level, and states are counted down to −12 eV, or −17 for As 4s and As 4p. A shell may have gaps between its marks, so its centre is a mean and needn't be a level. Weight in a distant band can pull a mark far out, and the centre too.", "Densities of states are of both spins, and are converged to about 5%, except beside narrow peaks and in dips. Those at the Fermi level are averaged over about 0.1 eV, so beside a steep edge they take in its tail.", "The rest of the states lies in shells that aren't named, such as most elements' outer s, or in no orbital, as between the atoms. Most metals' empty p shells aren't projected on, so their neighbours' counts and shares take in part of that weight.", "These states are calculated without spin–orbit coupling, which would split Au 5d."], "caution": "The crystal's structure or ground state is in some doubt; see the notes after the results.", "values": {"filled_shells": {"Au 5d": {"electrons_per_atom": 9.3, "centre_eV": -5.54, "lower_mark_eV": -6.7, "upper_mark_eV": -3.9}, "As 4s": {"electrons_per_atom": 1.8, "centre_eV": -11.12, "lower_mark_eV": -13.3, "upper_mark_eV": -4.0}, "As 4p": {"electrons_per_atom": 3.4, "centre_eV": -3.77, "lower_mark_eV": -7.6, "upper_mark_eV": -0.9}}, "states_at_the_fermi_level_per_eV_per_atom": 0.42, "mean_states_per_eV_per_atom_in_ranges_from_the_fermi_level": {"−1.5 to 0 eV": 0.35, "−0.3 to 0 eV": 0.41, "0 to 0.3 eV": 0.41, "0 to 1.5 eV": 0.41}, "shares_at_the_fermi_level_percent": {"As 4p": 67, "Au 5d": 18, "As 4s": 11, "the rest": 5}, "states_at_the_fermi_level_per_eV_per_atom_of_its_element": {"Au 5d": 0.22, "As 4s": 0.066, "As 4p": 0.42}}, "structure": {"cell": {"a": 4.947, "b": 6.258, "c": 4.078}, "sites": [["Au", "2a", 0, 0, 0], ["As", "4g", 0.1989, 0.3836, 0]], "relaxed_in": "r²SCAN", "starting_structure": "a calculated one from the Alexandria database"}, "ground_state": {"method": "r²SCAN", "program": "our DFT code", "energy_above_hull_meV_per_atom": 59, "magnetic_order": "none"}, "notes_on_the_results": {"notes": ["Within 1.5 eV of the Fermi level the density of states, per eV and atom and averaged over about 0.1 eV, is highest (0.48) at +1.30 eV. Within 1.5 eV of the Fermi level it is lowest (0.29) at −0.50 eV.", "The remaining notes are on the crystal's structure and ground state.", "Another structure of this formula, one built by analogy with a form of AuGeAs, in space group C2/c, lies 54 meV per atom below the crystal."]}, "run_times": {"this_property": ["Our DFT code, r²SCAN single point with density of states (6 atoms, 378 k-points, 2,288-point k-mesh for the density of states): 16 s on 16 vCPUs (Intel Xeon)."]}}